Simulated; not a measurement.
{"formula": "Zn3(OH)2F4", "space_group": "Pnnm", "property": "refractive index and optical absorption", "method": {"name": "r²SCAN by independent particles, moved to HSE06's gap, without excitons, local fields, phonons or spin–orbit coupling", "program": "dft", "known_error": "In our tests on 54 crystals with direct gaps over 1.2 eV, it missed the refractive index measured below the gap by 3% on average, while Abbe numbers were about a quarter too high, and absorption near the edge was often only half the measured."}, "notes": ["The remaining notes are on the crystal's structure and ground state.", "The gap in r²SCAN is typically 20 to 30% too narrow, by our tests."], "values": {"refractive_index_at_long_wavelengths": 1.57, "electronic_permittivity": 2.46, "refractive_index_at_589_nm": 1.58, "refractive_index_at_589_nm_by_polarisation": {"along a": 1.57, "along b": 1.59, "along c": 1.58}, "birefringence_at_long_wavelengths": 0.021, "birefringence_at_589_nm": 0.024, "abbe_number": 73, "onset_of_direct_absorption_at_1_per_μm_eV": 6.18, "onset_above_band_gap_eV": 0.78, "onset_of_direct_absorption_at_10_per_μm_eV": 7.42, "direct_absorption_at_589_nm_per_μm": 0, "efficiency_of_an_ideal_solar_cell_0.5_μm_thick_by_direct_absorption_percent": 0.0}, "structure": {"cell": {"a": 4.63, "b": 5.325, "c": 8.856}, "sites": [["Zn", "2a", 0, 0, 0], ["Zn", "4f", 0, 0.5, 0.1777], ["O", "4g", 0.2049, 0.3238, 0], ["H", "4g", 0.4118, 0.2987, 0], ["F", "8h", 0.2376, 0.3246, 0.3363]], "relaxed_in": "r²SCAN", "starting_structure": "a guess, made by putting other elements into another crystal's structure, and relaxing or resizing it with learned potentials"}, "ground_state": {"method": "r²SCAN", "program": "dft", "energy_above_hull_meV_per_atom": 4, "magnetic_order": "none"}, "notes_on_the_results": {"notes": ["Every transition is moved up by 1.57 eV, which makes the least direct gap 5.46 eV, as in HSE06. The band gap in HSE06 is 5.41 eV, and without phonons nothing is absorbed between the two.", "The transition across r²SCAN's least direct gap, at Γ, is forbidden or nearly so: its Kane energy 2|p|²/m is under 0.01 eV. The first transition at that point whose mean Kane energy is 1 eV or more lies 1.48 eV higher.", "Direct absorption that is under 1 per μm, but can still matter in a thick piece, begins at the least direct gap of 5.46 eV.", "Some polarisation reaches 1 per μm at 6.09 eV, and at 6.57 eV all of them do, a spread of 0.49 eV. By axis, it is first reached at 6.57 eV along a, 6.13 eV along b and 6.09 eV along c.", "The onsets share the error of HSE06's gap. In our tests on crystals other than halides to which it gave 4 to 6 eV, HSE06 missed 14 measured band gaps by 0.4 eV on average, nearly always too narrow, and 28 edges of absorption by as much, either way.", "The remaining notes are on the crystal's structure and ground state.", "The crystal's relaxation began in space group P2_1/c with 22 atoms in the primitive cell, and ended within 0.03 Å of the higher symmetry of space group Pnnm."]}, "run_times": {"this_property": ["HSE06 single point with band energies (22 atoms, 24 k-points, bands at 5 k-points): 10 s on 16 vCPUs (Intel Xeon).", "r²SCAN single point with independent-particle optics (22 atoms, 72 k-points, 132 bands, k·p interpolation between the k-points): 95 s on 4 vCPUs (Intel Xeon).", "r²SCAN single point with independent-particle optics (22 atoms, 72 k-points, 1 k-point for the optics, 34 empty bands): 41 s on 4 vCPUs (Intel Xeon).", "Together these used 12 vCPU-minutes."]}}